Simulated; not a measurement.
{"reaction": "TeMe → Te + Me", "what": "Loss of Me from methyltellurium as a radical, in the gas", "ligands": {"Me": "methyl"}, "about": "Each species is calculated as one uncharged molecule in vacuum, in its lowest form found, whatever its form in a real solid, liquid or vapour. Molecules are chosen to fill series, and some have never been made.", "series": ["Loss of Me from MMe as a radical, in the gas", "Loss of X from TeX as a radical, in the gas"], "method": {"program": "The DFT code, in Gaussian basis sets, with all electrons and scalar relativity (X2C).", "structures": "Shapes, conformers and spins were searched with the learned potential OrbMol-v2. The lowest few of each spin were then relaxed in PBE0-D3(BJ), which also gave the harmonic vibrations. That used x2c-TZVPPall on C and H, and the energies' basis on other atoms.", "energies": "Single points on those structures, each with a search for lower electronic states, in x2c-TZVPPall (quadruple zeta from K on) with added diffuse functions, and with no counterpoise correction. Open shells are unrestricted, and so is a singlet where that lowers it. Each species has the spin that is lowest in ωB97M-V, which is the main method. ωB97M(2) is a double hybrid.", "CCSD(T)": "On restricted Hartree–Fock orbitals, in x2c-TZVPPall, plus MP2's change on going to x2c-QZVPPall with added diffuse functions. Hf to Hg instead have cc-pwCVTZ-PP and cc-pwCVQZ-PP, with core potentials. The valence is correlated, with any shells just under it, and the rest is frozen. It isn't extrapolated to a complete basis.", "thermal_terms": "An ideal gas at 1 bar, of rigid rotors with PBE0-D3(BJ)'s unscaled harmonic vibrations. The entropy of modes under about 100 cm⁻¹ is damped by Grimme's formula. Only one conformer counts, so entropies and free energies of floppy molecules are rough. All the methods share these terms, and the spin–orbit shift.", "charges_and_bond_orders": "Intrinsic charges and spin populations come from the DFT code's own form of intrinsic atomic orbitals, and bond orders are Wiberg–Mayer indices in similar orbitals.", "spin_orbit_coupling": "Only degenerate radicals' first-order lowering is counted, from their PBE0 orbitals, or for a free atom from the DFT code's built-in PBE atom."}, "check_against_measurements": "On 36 measured main-group bond enthalpies (nearly all to H, halogens or alkyls, and none of them to Ga or In), ωB97M-V is off by a mean of 10 kJ/mol (3.1%), and passes the marks that were set beforehand. Its changes between like molecules are 18% off, and 40 of the 40 clear ones have the right sign. The other methods' mean errors are PBE0-D3(BJ) 4.7% on 39, r²SCAN-D4 5.4% on 39, ωB97M(2) 3.3%, CCSD(T) 3.3% on 38. Cases that the two ωB97M functionals were probably fitted to don't count for those.", "check_of_the_search": "Of 139 random reactions that were searched again, with 2.5 times the effort and other random starts, 0 of 263 species and 2 of 32 saddles came out over 4 kJ/mol lower. The largest fall in a barrier was 41 kJ/mol (13%). The reaction enthalpies moved by a mean of 0.1 kJ/mol (0.04%). That leaves out 1 whose repeat hadn't ended.", "doubts": ["TeMe has a degenerate ground state, whose spin–orbit lowering (about 22 kJ/mol to first order) is treated only roughly, and may be missed in part or wholly. Every method shares that error.", "Te has a degenerate ground state, whose spin–orbit lowering (about 27 kJ/mol to first order) is treated only roughly, and may be missed in part or wholly. Every method shares that error."], "products_less_reactants": {"enthalpy_at_298_K_kJ_per_mol": {"ωB97M-V": 228.0, "PBE0-D3(BJ)": 231.1, "r²SCAN-D4": 215.7, "ωB97M(2)": 232.2, "CCSD(T)": 224.3}, "agreement": "The 5 values agree on its sign. They span 16 kJ/mol, or 7% of ωB97M-V's.", "its_parts_kJ_per_mol": {"ωB97M-V electronic energy": 240.4, "spin–orbit shift": -4.8, "PBE0-D3(BJ) zero-point energy": -12.9, "heating to 298 K": 5.3}, "PBE0-D3(BJ)_entropy_at_298_K_J_per_mol_K": 115, "ωB97M-V_Gibbs_energy_at_1_bar_kJ_per_mol": {"298 K": 194, "500 K": 170, "700 K": 146}, "D3(BJ)_dispersion's_part_of_PBE0's_value_kJ_per_mol": 4.7}, "the_broken_bond_in_PBE0-D3(BJ)": {"ligand": "Me", "distances_Å": {"Te–C": 2.135}, "bond_order": 1.03, "relaxed_force_constant_N_per_m": 219, "ligand's_intrinsic_charge_e": -0.12, "ligand's_Bader_charge_e": -0.19, "electronic_energy_to_part_the_unrelaxed_fragments_kJ_per_mol": 270, "their_relaxation_afterwards_kJ_per_mol": {"the rest": 0, "the ligand": -27}}, "ceilings_on_the_rate": {"method": "A rough ceiling, as no path was searched: the equilibrium constant, times the rate at which the two products would rejoin if every collision of hard spheres 5 Å across did so, and at most kT/h. A barrier to rejoining, a change of spin or the need to line up makes the real rate lower, perhaps by powers of ten. It's the forward rate alone, in the high-pressure limit, so a small molecule at a reactor's pressure can be far slower, and a surface far faster. The rates aren't checked against measurements, and an error of 10 kJ/mol changes one 8-fold at 300 °C. The methods share their entropies, whose error can be tenfold too, and isn't in the spread.", "200 °C": {"log10_of_the_rate_per_s": {"ωB97M-V": -9.1, "PBE0-D3(BJ)": -9.5, "r²SCAN-D4": -7.8, "ωB97M(2)": -9.6, "CCSD(T)": -8.7}, "spread_across_methods_in_powers_of_ten": 1.8, "in_ωB97M-V": {"set_by": "the products' parting", "ΔH_kJ_per_mol": 229, "log10_of_the_prefactor_of_exp(−ΔH/RT)_per_s": 16.2}}, "300 °C": {"log10_of_the_rate_per_s": {"ωB97M-V": -4.7, "PBE0-D3(BJ)": -5.0, "r²SCAN-D4": -3.6, "ωB97M(2)": -5.1, "CCSD(T)": -4.4}, "spread_across_methods_in_powers_of_ten": 1.5, "in_ωB97M-V": {"set_by": "the products' parting", "ΔH_kJ_per_mol": 230, "log10_of_the_prefactor_of_exp(−ΔH/RT)_per_s": 16.2}}, "400 °C": {"log10_of_the_rate_per_s": {"ωB97M-V": -1.7, "PBE0-D3(BJ)": -1.9, "r²SCAN-D4": -0.7, "ωB97M(2)": -2.0, "CCSD(T)": -1.4}, "spread_across_methods_in_powers_of_ten": 1.3, "in_ωB97M-V": {"set_by": "the products' parting", "ΔH_kJ_per_mol": 230, "log10_of_the_prefactor_of_exp(−ΔH/RT)_per_s": 16.2}}}, "species": [{"species": "TeMe", "name": "methyltellurium", "formula": "CH3Te", "spin": "doublet", "⟨S²⟩_in_ωB97M-V": 0.753, "starts_relaxed": {"by the learned potential": 16, "by DFT, until clearly higher": 3}, "in_PBE0-D3(BJ)": {"bonds_to_the_centre": [{"ligand": "Me", "count": 1, "distances_Å": {"Te–C": 2.135}, "bond_order": 1.03, "relaxed_force_constant_N_per_m": 219, "ligand's_intrinsic_charge_e": -0.12}], "centre's_charge_e": {"intrinsic": 0.12, "Bader": 0.19}, "centre's_intrinsic_spin_population": 1.0, "dipole_moment_D": 1.29, "highest_filled_level_eV": -5.91, "orbital_gap_eV": 2.19, "zero_point_energy_kJ_per_mol": 91.1, "entropy_at_298_K_J_per_mol_K": 263, "strongest_harmonic_infrared_bands_[cm⁻¹,km/mol]": [[441, 16], [544, 4], [1250, 7], [1456, 10], [3070, 5]], "atoms_Å": "Te 0.000 0.000 0.000; C -0.967 1.304 1.387; H -1.546 2.053 0.854; H -0.231 1.764 2.041; H -1.639 0.683 1.980"}}, {"species": "Te", "name": "tellurium atom", "formula": "Te", "spin": "triplet", "⟨S²⟩_in_ωB97M-V": 2.003, "spins_tried": ["singlet", "triplet"], "electronic_energies_of_other_low_spins_over_this_one_kJ_per_mol": {"broken-symmetry singlet (a mixture of spins, with ⟨S²⟩ = 1.01 in ωB97M-V)": {"ωB97M-V": 29.7, "PBE0-D3(BJ)": 32.4, "r²SCAN-D4": 31.2, "ωB97M(2)": 35.5}}, "in_PBE0-D3(BJ)": {"centre's_intrinsic_spin_population": 2.0, "dipole_moment_D": 0.0, "highest_filled_level_eV": -6.29, "orbital_gap_eV": 2.26, "zero_point_energy_kJ_per_mol": 0.0, "entropy_at_298_K_J_per_mol_K": 183, "atoms_Å": "Te 0.000 0.000 0.000"}}, {"species": "Me", "name": "methyl radical", "formula": "CH3", "smiles": "[CH3]", "spin": "doublet", "⟨S²⟩_in_ωB97M-V": 0.753}], "run_times": ["search over shapes, conformers and spins, with the learned potential OrbMol-v2, 2 runs (4 to 5 atoms): 14 to 19 s each on 4 vCPUs (AMD EPYC).", "PBE0-D3(BJ) relaxations and vibrations, in the DFT code, 3 runs (1 to 5 atoms): 14 to 118 s each on 4 vCPUs (AMD EPYC, Intel Xeon).", "single points in four functionals, with PBE0's charges and bond orders, in the DFT code, 4 runs (1 to 5 atoms): 12 to 47 s each on 4 vCPUs (AMD EPYC).", "PBE0 single points without and with spin–orbit coupling, in the DFT code, 3 runs (1 to 5 atoms): 3 to 15 s each on 4 vCPUs (AMD EPYC).", "CCSD(T) in a triple-zeta basis, and MP2 in a quadruple-zeta one, in the DFT code (5 atoms): 40 s on 8 vCPUs (AMD EPYC).", "CCSD(T) in a triple-zeta basis, and MP2 in a quadruple-zeta one, in the DFT code, 2 runs (1 to 4 atoms): 4 to 10 s each on 4 vCPUs (AMD EPYC).", "PBE0-D3(BJ) single points of the two unrelaxed fragments, in the DFT code (1 atoms): 4 s on 4 vCPUs (AMD EPYC)."]}